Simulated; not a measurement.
{"formula": "ZrFe4Ga", "space_group": "F-43m", "property": "electric field gradients and quadrupole couplings", "method": {"name": "r²SCAN", "program": "dft", "known_error": "In our tests on 74 crystals, none a known magnet or with a U, 83 quadrupole couplings lay typically 10% from the measured ones, but small ones can be far off, and in four salts with nearly degenerate d orbitals Fe's Mössbauer splittings were mostly 1.6 to 3 times too large."}, "notes": ["The gradients are for atoms at rest. Vzz is the tensor's principal value of largest size.", "The gradients are those of the magnetic state, whose order, uneven filling of the orbitals or slight distortion can give a site a gradient or an asymmetry that the structure's symmetry forbids. Where it makes a site's atoms differ, the largest is given.", "The remaining notes are on the crystal's structure and ground state.", "r²SCAN puts the magnetic metals Cr, Fe and Co too low in energy beside many of their compounds, so one that has been made can seem unstable, most of all where that element is among its competing phases.", "r²SCAN can give a metal moments that are too large, or that the real one lacks, and can choose the wrong order."], "structure": {"cell": {"a": 6.908}, "sites": [["Zr", "4a", 0, 0, 0], ["Fe", "16e", 0.6253, 0.6253, 0.6253], ["Ga", "4c", 0.25, 0.25, 0.25]], "relaxed_in": "r²SCAN", "starting_structure": "a calculated one from the Alexandria database"}, "values": {"sites": {"Zr": {"Vzz_1e21_V_per_m2": 0.0}, "Fe": {"Vzz_1e21_V_per_m2": -8.31, "asymmetry": 0.0, "Vzz_axis": "along ⟨111⟩"}, "Ga": {"Vzz_1e21_V_per_m2": 0.0}}}, "ground_state": {"method": "r²SCAN", "program": "dft", "energy_above_hull_meV_per_atom": 115, "magnetic_order": "ferrimagnetic"}, "notes_on_the_results": {"notes": ["Among the atoms of Fe, Vzz lies along 4 different directions.", "By Löwdin's projections, Fe's d orbitals hold 6.80 electrons, and dxy + dx²−y² − (dxz + dyz)/2 − dz² is −0.12, with z along the axis of Vzz. These counts move charge from anions to cations, so they compare only between sites with like neighbours, and to about 0.03 electron. A positive imbalance makes Vzz more positive, but uneven p orbitals, which aren't counted, often outweigh it."]}, "run_times": {"this_property": ["r²SCAN single point with electric field gradients (6 atoms, 17×17×17 k-mesh, spin-polarised): 35 s on 16 vCPUs (AMD EPYC).", "r²SCAN single point with electric field gradients (6 atoms, 13×13×13 k-mesh, spin-polarised): 50 s on 4 vCPUs (AMD EPYC).", "r²SCAN single point (6 atoms, 10×10×10 k-mesh, spin-polarised): 34 s on 4 vCPUs (AMD EPYC).", "Together these used 15 vCPU-minutes."]}}